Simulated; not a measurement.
{"formula": "Y3Fe5O12", "space_group": "Ia-3d", "property": "sound speeds, the Debye temperature, and rough estimates of the thermal conductivity", "method": {"name": "Christoffel's equation for sound, starting from the crystal as relaxed in PBE+U (U = 3.5 eV on Fe)", "program": "dft", "run_in": "PBE+U", "by_quantity": ["Debye temperature, longitudinal speed of sound, transverse speed of sound: PBE+U, from the elastic constants"], "in_general": "The elastic constants, from strained cells in the ground state's own method, give the speeds and the Debye temperature. Cahill's model gives the conductivity of a glass, and Slack's formula a rough one for the crystal, with no scattering calculated and the anharmonicity guessed from Poisson's ratio. In our test on 51 measured crystals, with r²SCAN's elastic constants, Slack's was typically off by a factor of 2.6, either way. The ground state's own program gives the stresses. Our own scripts fit the elastic constants to them, and apply the published formulas."}, "structure": {"cell": {"a": 12.493}, "sites": [["Y", "24c", 0.125, 0, 0.25], ["Fe", "16a", 0, 0, 0], ["Fe", "24d", 0.375, 0, 0.25], ["O", "96h", 0.0263, 0.0569, 0.6511]], "relaxed_in": "PBE+U (U = 3.5 eV on Fe)", "starting_structure": "a measured one from the Crystallography Open Database"}, "values": {"longitudinal_sound_speed_of_a_polycrystal_in_km/s": 6.87, "shear_sound_speed_of_a_polycrystal_in_km/s": 3.68, "Debye_mean_of_the_sound_speeds_in_km/s": 4.11, "highest_sound_speed_in_any_direction_in_km/s": 6.87, "lowest_sound_speed_in_any_direction_in_km/s": 3.68, "acoustic_impedance_of_a_polycrystal_in_MRayl": 34.5, "Debye_temperature_from_the_elastic_constants_in_K": 532, "least_lattice_thermal_conductivity_at_300_K_by_Cahill's_model_in_W/(m_K)": 1.22, "lattice_thermal_conductivity_at_300_K_by_Slack's_formula_in_W/(m_K)": 2.3}, "notes_on_the_results": {"notes": ["Sound, from the elastic constants by the DFT code's PBE+U: in a polycrystal 6.87 km/s lengthwise and 3.68 in shear, from a bulk modulus of 146 GPa, a shear modulus of 68.2 GPa and a density of 5.03 g/cm³. Its acoustic impedance is 34.5 MRayl.", "The three waves' speeds in km/s are 6.87, 3.68 and 3.68 along a. Over all directions they range from 3.68 to 6.87.", "Debye temperature: 532 K, from a mean speed of 4.11 km/s, which is over the single crystal's directions and weights the slowest waves most.", "Cahill's model gives 1.22 W/(m K) at 300 K for the conductivity that its lattice would have as a glass, which is roughly the least that it could have.", "Slack's formula gives 2.3 W/(m K) at 300 K, for 80 atoms in the primitive cell and a Grüneisen parameter of 1.76, which is only guessed from Poisson's ratio, 0.30. No scattering of phonons was calculated."]}, "run_times": {"this_calculation": ["PBE+U relaxation in a fixed cell for the elastic constants, 3 runs (80 atoms, 3×3×3 k-mesh, spin-polarised): from 62 s (2 steps) to 13 min (6 steps) on 16 vCPUs (AMD EPYC), summing to 20 min."]}}